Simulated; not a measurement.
{"formula": "Co(BrO4)2·6H2O", "space_group": "P-3m1", "property": "orbital make-up of the electronic states", "method": {"name": "r²SCAN+rVV10, with Löwdin's projections of the states", "program": "our DFT code", "known_error": "In our tests on 61 crystals, our DFT code and VASP agreed within 0.05 eV on a centre and 1 point on a share nine times in ten, but another choice of orbitals often changes a share by 10 to 60% of itself, and typically moves a centre by 0.1 eV, or by 0.3 for an early metal's d and 0.7 for a metal's p."}, "notes": ["Our DFT code projects the states on free atoms' orbitals, made orthogonal by Löwdin's method, and our own script averages over energy, so counts and shares are approximate.", "A shell's centre is the mean energy of the middle 80% of its filled states, over all its element's atoms, and its marks are the means around their 10% and 90% points. Its count includes its share of the bonds, so a formally empty shell has one too.", "What a shell has below the lowest energy that is counted, as in the 2s bands of N, O and F, is left out, so its count can be short.", "Energies are from the valence-band top, and states are counted down to −12 eV. A shell may have gaps between its marks, so its centre is a mean and needn't be a level. Weight in a distant band can pull a mark far out, and the centre too.", "The shares of the highest filled and the lowest empty state are means over any states that are degenerate with them. Those within 0.3 eV can differ, since a flatter band nearby can outweigh that state.", "The rest of the states lies in shells that aren't named, such as most elements' outer s, or in no orbital, as between the atoms. Most metals' empty p shells aren't projected on, so their neighbours' counts and shares take in part of that weight.", "These states are calculated without spin–orbit coupling, which would split Br 4p.", "The remaining notes are on the crystal's structure and ground state.", "Without a U, the gap in r²SCAN+rVV10 of a compound with moments on an open d shell can be several times too narrow.", "r²SCAN+rVV10 can choose the wrong magnetic order, or give one to a crystal that really has none."], "caution": "The crystal's structure or ground state is in some doubt; see the notes after the results.", "values": {"filled_shells": {"Co 3d": {"electrons_per_atom": 7.2, "centre_eV": -1.61, "lower_mark_eV": -5.4, "upper_mark_eV": 0.0}, "H 1s": {"electrons_per_atom": 0.3, "centre_eV": -8.89, "lower_mark_eV": -9.7, "upper_mark_eV": -6.1}, "Br 4p": {"electrons_per_atom": 1.7, "centre_eV": -8.88, "lower_mark_eV": -9.7, "upper_mark_eV": -7.3}, "O 2p": {"electrons_per_atom": 4.8, "centre_eV": -5.15, "lower_mark_eV": -9.2, "upper_mark_eV": -3.1}}, "shares_within_0.3_eV_of_the_valence_band_top_percent": {"Co 3d": 95, "O 2p": 3, "H 1s": 1, "the rest": 1}, "shares_within_0.3_eV_of_the_conduction_band_bottom_percent": {"O 2p": 51, "H 1s": 10, "Co 3d": 1, "the rest": 38}, "shares_of_the_highest_filled_state_percent": {"Co 3d": 95, "O 2p": 3, "H 1s": 1, "the rest": 1}, "shares_of_the_lowest_empty_state_percent": {"O 2p": 47, "H 1s": 13, "Co 3d": 1, "the rest": 39}, "other_spins_edge_below_the_valence_band_top_eV": 0.96, "other_spins_edge_above_the_conduction_band_bottom_eV": 0.0, "top_and_bottom_have_opposite_spins": false}, "structure": {"cell": {"a": 7.809, "c": 5.302}, "sites": [["Co", "1a", 0, 0, 0], ["H", "12j", 0.0687, 0.3375, 0.2251], ["Br", "2d", "1/3", "2/3", 0.6688], ["O", "2d", "1/3", "2/3", 0.3637], ["O", "6i", 0.1263, 0.8737, 0.2204], ["O", "6i", 0.4462, 0.5538, 0.7749]], "relaxed_in": "r²SCAN+rVV10", "starting_structure": "a measured one from the Crystallography Open Database"}, "ground_state": {"method": "r²SCAN+rVV10", "program": "our DFT code", "energy_above_hull_meV_per_atom": 160, "magnetic_order": "ferromagnetic", "kind_of_order_is_decided_in_this_method": false}, "notes_on_the_results": {"notes": ["The remaining notes are on the crystal's structure and ground state.", "Its volume ends 8% smaller and its cell's c ends 6% shorter than in the measured structure from which it began. The calculation leaves out thermal and zero-point expansion.", "The magnetic order is undecided, since the lowest states are too close to rank with confidence."]}, "run_times": {"this_property": ["Our DFT code, r²SCAN+rVV10 single point with density of states (29 atoms, 80 k-points, 704-point k-mesh for the density of states, spin-polarised): 41 s on 16 vCPUs (AMD EPYC)."]}}